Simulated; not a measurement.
{"formula": "K3UCl7", "space_group": "Cm", "property": "band gap", "method": {"name": "HSE06, without phonons or spin–orbit coupling", "program": "dft", "known_error": "We have no test on such magnets, and in our tests on four magnetic dioxides of actinides HSE06 missed the measured gap by 0.3 eV on average."}, "notes": ["Spin–orbit coupling, which is left out, splits a partly filled f shell, and may change this gap markedly.", "Coordinates of k are in the reciprocal axes of the conventional cell.", "The remaining notes are on the crystal's structure and ground state.", "The ground state's moments on uranium are the spins alone, without the orbital moments that spin–orbit coupling brings. The real moments on uranium, and their order, may be quite different, or they may vanish.", "r²SCAN+U can choose the wrong magnetic order, or give one to a crystal that really has none."], "caution": "The crystal's structure or ground state is in some doubt; see the notes after the results.", "structure": {"cell": {"a": 10.627, "b": 9.954, "c": 8.126, "beta": 125.89}, "sites": [["K", "2a", 0, 0, 0], ["K", "4b", -0.0058, 0.2732, 0.4123], ["U", "2a", 0.447, 0, 0.8599], ["Cl", "2a", 0.1425, 0, 0.4824], ["Cl", "2a", 0.302, 0, 0.0385], ["Cl", "2a", 0.6309, 0, 0.739], ["Cl", "4b", 0.1428, 0.3294, 0.1696], ["Cl", "4b", 0.3783, 0.2521, 0.7003]], "relaxed_in": "r²SCAN+U (U = 1 eV on uranium)", "starting_structure": "a calculated one from the Alexandria database"}, "values": {"band_gap_eV": 3.23, "gap_type": "direct", "valence_top_at": "zone-boundary point k = (0, 1, 0)", "conduction_bottom_at": "zone-boundary point k = (0, 1, 0)", "least_direct_gap_eV": 3.23, "band_gap_with_spin_orbit_eV": null, "sizes_of_the_largest_moments_within_atomic_spheres_μB": {"U": 1.88}}, "ground_state": {"method": "r²SCAN+U", "program": "dft", "energy_above_hull_meV_per_atom": 29, "band_gap_eV": 1.76, "band_gap_with_spin_orbit_eV": 1.53, "magnetic_order": "ferromagnetic", "kind_of_order_is_decided_in_this_method": false}, "notes_on_the_results": {"notes": ["Both edges belong to the majority spin.", "The conduction bands are as low at the zone-boundary point k = (0.5, 0.5, −0.5), to within 0.01 eV.", "HSE06 with spin–orbit coupling isn't set up here for magnets. The change that the coupling makes in r²SCAN+U would leave a gap of 3.00 eV, but what it does to this partly filled shell there needn't hold in HSE06.", "The remaining notes are on the crystal's structure and ground state.", "The magnetic order is undecided, since the lowest states are too close to rank with confidence. The spins lie 7.3 Å or more apart and hardly couple, so they would be paramagnetic at all but the lowest temperatures."]}, "run_times": {"this_property": ["HSE06 single point with band energies, 2 runs (11 atoms, 3×3×3 k-mesh, bands at 9 k-points, spin-polarised): 15 to 33 min each on 16 vCPUs (Intel Xeon).", "PBEsol+U single point, 3 runs (11 atoms, 8 k-points, spin-polarised): 23 to 65 s each on 4 vCPUs (Intel Xeon), summing to 2.4 min.", "PBEsol+U search for the lowest filling of the orbitals (11 atoms, 8 k-points, spin-polarised, light settings): 2.4 min on 4 vCPUs (Intel Xeon).", "Together these used 13 vCPU-hours."]}}